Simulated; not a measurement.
{"formula": "UNiGe", "space_group": "Pnma", "property": "altermagnetism and spin splitting", "method": {"name": "r²SCAN", "program": "dft", "known_error": "Its classing of a given order agreed with a second analysis for all 137 antiferromagnets in our tests, so it is as sure as the calculated order and structure."}, "notes": ["These values belong to the calculated collinear order, which may well not be the real one, and another order would have others.", "The values leave out spin–orbit coupling.", "The remaining notes are on the crystal's structure and ground state.", "A partly filled 5f shell has several states in r²SCAN, and a calculation can end in one that is up to 0.1 eV per atom above the lowest, with another gap and another ranking of the magnetic orders. In our tests, r²SCAN's volumes for metals with moments on uranium ran from 4% too small to 7% too large.", "The moments on uranium are the spins alone, without the orbital moment, which opposes the spin and is usually as large or larger. The real moments on uranium, and their order, may be quite different, and in many such metals they vanish.", "DFT can miss strong correlation in the 5f bands of uranium, so the real states at the Fermi level may be quite different.", "r²SCAN can give a metal moments that are too large, or that the real one lacks, and can choose the wrong order."], "caution": "The crystal's structure or ground state is in some doubt; see the notes after the results.", "structure": {"cell": {"a": 7.085, "b": 4.296, "c": 7.061}, "sites": [["U", "4c", 0.0166, 0.25, 0.2101], ["Ni", "4c", 0.3011, 0.25, 0.9231], ["Ge", "4c", 0.1987, 0.25, 0.5925]], "relaxed_in": "r²SCAN", "starting_structure": "a calculated one from the Materials Project"}, "values": {"is_altermagnet": false, "largest_spin_moment_within_a_sphere_μB": 2.14, "best_other_order_less_best_altermagnet_meV_per_magnetic_atom": -24}, "ground_state": {"method": "r²SCAN", "program": "dft", "energy_above_hull_meV_per_atom": 0, "magnetic_order": "antiferromagnetic"}, "notes_on_the_results": {"notes": ["In the calculated order, spins are parallel out to 3.59 Å, and opposed in half of the U–U pairs at 3.67 Å and in all at 4.30 Å. The real crystal's pattern can be another.", "It isn't an altermagnet, since a translation takes one spin's atoms to the other's, which makes the two spins' bands the same at every k-point. Of the orders that were searched, the best altermagnet lies 24 meV per U higher. That compares the best order of each sort on the structure and k-points of the search's rougher runs, and so leaves out what each gains by relaxing.", "The remaining notes are on the crystal's structure and ground state.", "Against the structure on which the magnetic orders were first compared, the lowest one's relaxation strains the crystal by up to 1.2% and shifts atoms by up to 0.12 Å."]}}